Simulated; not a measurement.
{"formula": "Li4CrVTe2O12", "space_group": "P1", "property": "effective masses", "method": {"name": "r²SCAN without spin–orbit coupling or phonons, as the bare bands' conductivity masses, averaged over each edge's carriers at 300 K", "program": "The DFT code and BoltzTraP2 26.3.1", "known_error": "We have no test on magnets or on bands as narrow as its holes', whose masses depend strongly on the functional, and whose real carriers often hop as small polarons."}, "notes": ["A carrier's mass is the harmonic mean over directions.", "The distance to the next band is the least at one k-point, among the states within 0.1 eV of the edge.", "A density-of-states mass is that of one band with both spins which would hold as many carriers.", "Spin–orbit coupling on its heavy atoms can change the masses markedly.", "The moments are held in their order, which a real crystal may have lost at 300 K. Another order, even of nearly the same energy, can halve or double a heavy mass.", "The calculated cell is nearly 2 copies of a smaller one. That folds the bands, so the next band can be the same one, brought from another wavevector.", "The remaining notes are on the crystal's structure and ground state.", "r²SCAN can choose the wrong magnetic order, or give one to a crystal that really has none."], "caution": "Some of these results are doubtful; see the notes after them.", "structure": {"cell": {"a": 5.018, "b": 5.294, "c": 7.309, "alpha": 94.05, "beta": 89.99, "gamma": 90.25}, "sites": [["Li", "1a", 0, 0, 0], ["Li", "1a", 0.0001, 0.0195, 0.5087], ["Li", "1a", 0.495, 0.4962, 0.517], ["Li", "1a", 0.5004, 0.5158, 0.9882], ["Cr", "1a", 0.4999, 0.0832, 0.7136], ["V", "1a", 0.0008, 0.5662, 0.2258], ["Te", "1a", 0.0062, 0.5882, 0.7229], ["Te", "1a", 0.4954, 0.0721, 0.2123], ["O", "1a", 0.1276, 0.609, 0.9688], ["O", "1a", 0.1717, 0.9111, 0.2695], ["O", "1a", 0.1897, 0.2909, 0.6396], ["O", "1a", 0.3004, 0.7774, 0.6369], ["O", "1a", 0.3043, 0.4123, 0.2694], ["O", "1a", 0.3738, 0.1165, 0.9708], ["O", "1a", 0.6258, 0.1111, 0.4533], ["O", "1a", 0.6827, 0.417, 0.762], ["O", "1a", 0.6956, 0.7841, 0.1362], ["O", "1a", 0.8074, 0.2949, 0.1453], ["O", "1a", 0.8299, 0.9072, 0.7607], ["O", "1a", 0.8762, 0.5978, 0.4478]], "relaxed_in": "r²SCAN", "starting_structure": "a calculated one from the Alexandria database"}, "values": {"electron_mass_mₑ": 2.8, "electron_masses_by_direction_mₑ": {"at 20° from [1−10]": 1.8, "at 17° from [110]": 2.4, "at 5° from the normal to the ab plane": 9.2}, "electron_density_of_states_mass_mₑ": 2.8, "effective_density_of_conduction_states_at_300_K_per_cm3": 1.2e+20, "distance_to_the_next_conduction_band_of_its_spin_eV": 0.33, "distance_to_the_conduction_bottom_of_the_other_spin_eV": 0.0, "hole_mass_mₑ": 4.6, "hole_masses_by_direction_mₑ": {"at 27° from [1−11]": 2.9, "at 20° from the normal to the ac plane": 5.8, "at 6° from [10−1]": 7.8}, "hole_density_of_states_mass_mₑ": 2.9, "effective_density_of_valence_states_at_300_K_per_cm3": 1.2e+20, "distance_to_the_next_valence_band_of_its_spin_eV": 0.25, "distance_to_the_valence_top_of_the_other_spin_eV": 1.5}, "ground_state": {"method": "r²SCAN", "program": "dft", "energy_above_hull_meV_per_atom": 56, "magnetic_order": "ferromagnetic", "kind_of_order_is_decided_in_this_method": false}, "notes_on_the_results": {"notes": ["The gap of these bands, 0.43 eV, is well under HSE06's, 1.83, but HSE06 can overstate the gaps of such compounds, so either may be the nearer.", "The real crystal may be a metal, without these band edges.", "The remaining notes are on the crystal's structure and ground state.", "The magnetic order is undecided, since the lowest states are too close to rank with confidence.", "Without a U, the gap in r²SCAN of a compound with moments on an open d shell can be several times too narrow."]}, "run_times": {"this_property": ["r²SCAN single point with band energies, 5 runs (20 atoms, 192 k-points, spin-polarised): from 48 s (bands at 71 k-points) to 2.0 min (bands at 320 k-points) on 16 vCPUs, summing to 6.7 min.", "BoltzTraP2, band interpolation and Boltzmann transport (20 atoms, 8 bands, 466 irreducible k-points): 11 s on 4 vCPUs (AMD EPYC).", "Together these used 1.8 vCPU-hours."]}}